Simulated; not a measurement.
{"formula": "BiMg2SbO6", "space_group": "R3", "property": "relaxed structure and formation energy", "method": {"name": "r²SCAN", "program": "dft", "known_error": "On oxides and halides in our tests, it missed measured formation enthalpies by 0.07 eV per atom and volumes by 1% on average. Its competing phases and elements may have used any of our builds. Put on one zero, their energies agreed within 0.13 meV per atom in nine of ten, but about one magnetic run in fifty ended in another state."}, "notes": ["A learned potential took the relaxation's first steps, and DFT finished it. No distortion of lower symmetry was looked for, except any that an order of spins or orbitals brings, so the crystal may be unstable against one.", "The values with spin–orbit coupling rest on a further run, with no atom moved. All the others leave it out. In our tests on four compounds of Pb, formation energies lay 0.12 eV per atom below measured enthalpies on average without the coupling, and 0.03 below with it.", "The hull is built from a list of measured and predicted phases of these elements, in the same method. Most of those were relaxed by a learned potential and then loosely by DFT, which in a few left the potential's cell as it was.", "Without spin–orbit coupling, which lowers free atoms of Tl, Pb, Bi and Po, the cohesive energy is too high.", "A label such as Mg1 counts that element's sites, in the structure's order.", "With spin–orbit coupling a gap in r²SCAN is usually too narrow, so it needn't be nearer the real one than the gap without."], "structure": {"cell": {"a": 5.369, "c": 14.557}, "sites": [["Bi", "3a", 0, 0, 0], ["Mg", "3a", 0, 0, 0.2142], ["Mg", "3a", 0, 0, 0.7261], ["Sb", "3a", 0, 0, 0.5196], ["O", "9b", 0.0004, 0.344, 0.7901], ["O", "9b", 0.0754, 0.7097, 0.2788]], "relaxed_in": "r²SCAN", "before_relaxation": {"source": "a calculated one from the Alexandria database", "space_group": "R3", "cell": {"a": 5.431, "c": 14.719}, "sites": [["Bi", "3a", 0, 0, 0], ["Mg", "3a", 0, 0, 0.2133], ["Mg", "3a", 0, 0, 0.7246], ["Sb", "3a", 0, 0, 0.518], ["O", "9b", 0.0022, 0.3461, 0.7881], ["O", "9b", 0.0743, 0.7083, 0.2774]]}}, "values": {"formation_energy_eV_per_atom": -2.057, "energy_above_hull_meV_per_atom": 48, "cohesive_energy_eV_per_atom": 4.59, "band_gap_eV": 2.93, "gap_is_direct": false, "least_direct_gap_eV": 3.05, "density_g_per_cm3": 6.52, "volume_Å3_per_atom": 12.11, "magnetic_order": "none", "formation_energy_with_spin_orbit_eV_per_atom": -2.003, "band_gap_with_spin_orbit_eV": 2.68, "least_direct_gap_with_spin_orbit_eV": 2.8, "dimensions_of_bonding": 3, "is_polar": true, "nearest_neighbours_Å": {"Sb–O": 1.99, "Mg–O": 2.03, "Bi–O": 2.26}, "neighbours": {"Bi": "6 O (3 at 2.26 and 3 at 2.52 Å)", "Mg1": "6 O (3 at 2.03 and 3 at 2.20 Å) [MgO₆ octahedron, angles 78 to 100°]", "Mg2": "6 O (3 at 2.07 and 3 at 2.25 Å) [MgO₆ octahedron, angles 71 to 101°]", "Sb": "6 O (3 at 1.99 and 3 at 2.03 Å) [SbO₆ octahedron, angles 81 to 100°]", "O1": "1 Sb at 1.99 Å, 2 Mg at 2.07 and 2.20 Å and 1 Bi at 2.52 Å", "O2": "1 Sb at 2.03 Å, 2 Mg at 2.03 and 2.25 Å and 1 Bi at 2.26 Å"}, "shortest_distances_of_other_pairs_Å": {"Mg–Sb": 3.01, "Bi–Mg": 3.12, "Bi–Sb": 3.77, "Mg–Mg": 3.83}, "lowest_mixture_of_other_formulas": [{"formula": "Mg4Sb2O9", "space_group": "P-3c1", "share_of_atoms": 0.5, "formation_energy_eV_per_atom": -2.375, "structure_is_from": "Alexandria"}, {"formula": "Bi3SbO7", "space_group": "P-1", "share_of_atoms": 0.367, "formation_energy_eV_per_atom": -1.423, "structure_is_from": "the Materials Project"}, {"formula": "MgO", "space_group": "Fm-3m", "share_of_atoms": 0.133, "formation_energy_eV_per_atom": -2.973, "structure_is_from": "the Materials Project"}], "energy_above_that_mixture_meV_per_atom": 48}, "notes_on_the_results": {"notes": ["Through its 6 O, Bi shares a face with 1 Mg, edges with 3 Mg, and corners with 3 Mg and 6 Sb. Through its 6 O, Mg1 shares a face with 1 Bi, edges with 3 Sb, and corners with 3 Bi and 6 Mg (Mg–O–Mg 128 to 142°). Through its 6 O, Mg2 shares a face with 1 Sb, edges with 3 Bi, and corners with 6 Mg (Mg–O–Mg 128 to 142°) and 3 Sb. Through its 6 O, Sb shares a face with 1 Mg, edges with 3 Mg, and corners with 6 Bi and 3 Mg.", "The formation energy is relative to rhombohedral Bi, hcp Mg, rhombohedral Sb and O₂ molecules.", "Another structure of this formula, one from the Materials Project in space group P2_1/m, lies 136 meV per atom above the crystal.", "No moments survive from a start with parallel spins.", "The band gap is indirect, from a point near k = (0.04, 0.24, 1.46) to the zone-boundary point k = (0, 0, 1.5). The least direct gap lies at the zone-boundary point k = (0, 0, 1.5). Here k is in the reciprocal axes of the conventional cell.", "Without spin–orbit coupling, a wide gap in r²SCAN of an oxide of Bi is typically within about 10% of the measured edge of absorption."]}, "run_times": {"relaxation_and_ground_state": ["The learned potential PET-MAD, first guess at the structure, which DFT may not use (10 atoms): 13 s on 4 vCPUs (AMD EPYC).", "r²SCAN single point, 3 runs (10 atoms): from 7 s (4×4×4 k-mesh) to 14 s (7×7×7 k-mesh) on 4 vCPUs (AMD EPYC), summing to 33 s.", "r²SCAN relaxation (10 atoms, 98 k-points, 6 steps): 15 s on 4 vCPUs (AMD EPYC).", "r²SCAN single point with band energies, 3 runs (10 atoms, 98 k-points): from 11 s (bands at 22 k-points) to 17 s (bands at 92 k-points) on 4 vCPUs (AMD EPYC), summing to 40 s.", "r²SCAN+SOC single point with band energies (10 atoms, 4×4×4 k-mesh, bands at 12 k-points): 20 s on 4 vCPUs (AMD EPYC).", "r²SCAN+SOC single point with band energies (10 atoms, 4×4×4 k-mesh, with a search for the band edges over many further k-points): 11 s on 16 vCPUs (AMD EPYC).", "Together these used 11 vCPU-minutes."]}}